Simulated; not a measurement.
{"formula": "Ba2TmInSe5", "space_group": "Cmc2_1", "property": "dielectric response", "method": {"name": "r²SCAN perturbation theory for the field, and r²SCAN+rVV10 finite displacements for the vibrations, at 0 K", "program": "our DFT code", "known_error": "In our tests against measurements, in r²SCAN, electronic permittivities of main-group and closed-shell compounds were typically 4% too high (65 crystals), and static ones under 20 were 4% off (85, mostly measured at room temperature), but no tested crystal had 4f in the core without being an oxide."}, "notes": ["The indices and the reflectance, at normal incidence, hold well below the gap and above the vibrations, and the polarisability is by Clausius and Mossotti's relation. A single permittivity is a mean over directions, and the single index and the reflectance follow from the mean electronic permittivity. The principal indices are listed lowest first, and the birefringence is their spread.", "Tensors have x along a and y in the plane of a and b, and a Born tensor is that of the atom at its site's listed position, with a row for each direction of the field. An element's sites are numbered in the structure's order.", "The listed frequencies are harmonic, at Γ and transverse, with each degenerate set given once. Stability away from Γ wasn't calculated.", "The static permittivity is for a cell that keeps its shape, so it leaves out any part from a piezoelectric strain.", "The remaining notes are on the crystal's structure and ground state.", "Tm is calculated as trivalent, with its 4f electrons held in the core, so their moment and levels are left out. Its PAW file is pslibrary's, regenerated with an added f projector that was set by agreement with VASP.", "Tm's empty 4f level may really lie below the conduction band, and narrow the gap.", "The gap in r²SCAN+rVV10 is typically 20 to 30% too narrow, by our tests."], "structure": {"cell": {"a": 4.24, "b": 18.746, "c": 13.303}, "sites": [["Ba", "4a", 0, 0.1178, 0], ["Ba", "4a", 0, 0.1334, 0.3689], ["Tm", "4a", 0, 0.2108, 0.6641], ["In", "4a", 0, 0.4478, 0.2445], ["Se", "4a", 0, 0.0515, 0.6304], ["Se", "4a", 0, 0.2911, 0.0268], ["Se", "4a", 0, 0.3119, 0.3108], ["Se", "4a", 0, 0.3551, 0.6816], ["Se", "4a", 0, 0.495, 0.9158]], "relaxed_in": "r²SCAN+rVV10", "starting_structure": "a calculated one from the Open Quantum Materials Database"}, "values": {"static_permittivity": 13.0, "electronic_permittivity": 6.09, "ionic_permittivity": 6.94, "refractive_index": 2.47, "principal_refractive_indices": [2.427, 2.457, 2.519], "birefringence": 0.092, "reflectance_below_the_gap": 0.179, "electronic_polarisability_Å3_per_formula_unit": 39.7, "static_permittivity_tensor": [[13.6, 0, 0], [0, 12.9, 0], [0, 0, 12.5]], "electronic_permittivity_tensor": [[6.35, 0, 0], [0, 5.89, 0], [0, 0, 6.04]], "born_charges_e": [{"site": "Ba1", "mean": 2.66, "tensor": [[2.45, 0, 0], [0, 2.66, 0.42], [0, 0.36, 2.87]]}, {"site": "Ba2", "mean": 2.78, "tensor": [[2.66, 0, 0], [0, 2.74, -0.41], [0, 0, 2.93]]}, {"site": "Tm", "mean": 3.46, "tensor": [[4.37, 0, 0], [0, 3.45, -0.18], [0, -0.21, 2.58]]}, {"site": "In", "mean": 2.74, "tensor": [[2.98, 0, 0], [0, 2.79, 0.18], [0, 0.27, 2.45]]}, {"site": "Se1", "mean": -2.07, "tensor": [[-2.65, 0, 0], [0, -2.01, -0.07], [0, 0.11, -1.55]]}, {"site": "Se2", "mean": -2.57, "tensor": [[-3.29, 0, 0], [0, -1.84, 0], [0, 0.02, -2.59]]}, {"site": "Se3", "mean": -2.4, "tensor": [[-2.55, 0, 0], [0, -2.48, 0.02], [0, -0.07, -2.18]]}, {"site": "Se4", "mean": -2.49, "tensor": [[-2.12, 0, 0], [0, -2.92, -0.03], [0, -0.1, -2.43]]}, {"site": "Se5", "mean": -2.11, "tensor": [[-1.85, 0, 0], [0, -2.41, 0.07], [0, 0.06, -2.08]]}], "infrared_active_frequencies_cm-1": [37, 43, 47, 57, 59, 60, 63, 65, 67, 71, 78, 78, 79, 88, 98, 103, 105, 108, 108, 116, 118, 120, 122, 124, 134, 137, 138, 142, 143, 153, 156, 160, 170, 173, 175, 175, 178, 183, 191, 201, 240, 251], "permittivity_that_each_adds": [0.25, 0.01, 0.01, 0.01, 0.03, 0.1, 0.0, 0.0, 0.3, 0.17, 0.33, 0.19, 0.0, 0.04, 0.15, 0.02, 0.27, 0.17, 0.45, 0.01, 0.15, 0.02, 0.14, 0.74, 0.49, 0.61, 0.13, 0.55, 0.78, 0.03, 0.05, 0.09, 0.03, 0.17, 0.0, 0.0, 0.0, 0.05, 0.05, 0.19, 0.11, 0.01], "other_optical_frequencies_cm-1": [43, 56, 63, 67, 106, 116, 118, 144, 201], "highest_polar_longitudinal_frequency_cm-1": 252}, "ground_state": {"method": "r²SCAN+rVV10", "program": "our DFT code", "energy_above_hull_meV_per_atom": 0, "magnetic_order_without_4f_moments": "none"}, "notes_on_the_results": {"notes": ["Of the 6.94 that the ions add to the mean permittivity, 0.78 comes from the vibration at 143 cm⁻¹ (kinetic energy 84% Se and 12% Tm), 0.74 from that at 124 cm⁻¹ (68% Se and 32% Ba) and 0.61 from that at 137 cm⁻¹ (75% Se and 21% Ba). The lowest vibration that adds 0.1 or more is at 37 cm⁻¹ (46% Se, 25% Tm, 18% Ba and 12% In), and adds 0.25. The polar vibrations' mean frequency, weighted by what each adds and taken over inverse squares, is 96 cm⁻¹.", "The lowest optical vibration's kinetic energy is 46% Se, 25% Tm, 18% Ba and 12% In, and the highest one's 50% Se and 49% In."]}, "run_times": {"this_property": ["Our DFT code, r²SCAN+rVV10 finite-difference Γ-point phonons with their ground state (18 atoms, 40 k-points): 12 min on 16 vCPUs (AMD EPYC).", "Our DFT code, r²SCAN DFPT permittivity and Born charges with their ground state, 2 runs (18 atoms): 6.0 min (40 k-points, 80-point k-mesh for the field's response in a reduced basis) and 24 min (120 k-points, 576-point k-mesh for the field's response in a reduced basis) on 16 vCPUs (AMD EPYC).", "Together these used 11 vCPU-hours."]}}